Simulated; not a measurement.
{"property": "hyperfine couplings of a paramagnetic defect, as ESR and ENDOR would see them", "host": "α-Al₂O₃", "formula": "Al2O3", "defect": "Mn on a site of Al", "symbol": "Mn_Al", "charge": 1, "spin_S": "3/2", "method": "Every coupling is calculated by DFT, and not measured, in the plane-wave PAW program VASP 6.6.1 (a patched build), with the tensors as in Szász, Hornos, Marsman and Gali (Phys. Rev. B 88, 075202). Each is under its method's name: the screened hybrid HSE06; DD-PBE0, an unscreened hybrid with a share of 1/ε∞ = 0.322 of exact exchange (with ε∞ from r²SCAN in our DFT code); the meta-GGA r²SCAN; or the GGA PBEsol. With less exact exchange a trapped carrier tends to spread further. The cell has 190 sites, on r²SCAN's lattice from our DFT code, with the Γ point alone, a cutoff of 400 eV and the PAW files Al_GW, Mn_pv and O. The starting structure and the spin came from an earlier search over sites, shapes and spins, in r²SCAN and HSE06 in our DFT code. HSE06 relaxed it at that spin, aiming at forces under 0.05 eV/Å. Each method was then made self-consistent at that one structure and spin, from HSE06's orbitals. The contact term includes VASP's perturbative term for the core's polarisation at Mn and O, which VASP finds with a GGA's potential in every method. It leaves out the frozen core's polarisation at Al. No zero-field splitting is given, since this method can't give one for spins on heavier atoms or on separate anions. The calculation is scalar-relativistic, with no spin–orbit coupling, and so has no g shift and no orbital term. It has no vibrations either. Nuclear spins, moments and abundances are from EasySpin's table, after Stone (IAEA INDC(NDS)-0658 and 0650).", "lab_check": "For transition-metal guests' own nuclei, the method missed its check against 28 measured couplings: HSE06's median error in a coupling's size was 39%, with 8 within 30%. DD-PBE0's was 39%, r²SCAN's 51% and PBEsol's 48%. Even the 16 d³ and d⁵ ions of V to Fe, which have little orbital moment, were all too small in size in HSE06, by 30 to 57%. The 5 d⁷ and d⁸ ions of Co, Ni and Cu, whose orbital term is left out, were all too large, by 15 to 216%. For nuclei other than transition-metal guests' own, the method passed its check against 73 measured couplings of 45 centres: HSE06's median error in a coupling's size was 7%, with 65 within 30%. DD-PBE0's was 7%, r²SCAN's 10% and PBEsol's 19%. HSE06's median error in 16 measured quadrupole couplings' sizes was 8%, and 58 of 71 centres had the point group of their source's model. Signs weren't checked, and many of the measured values were read from abstracts or from others' tables. Another 8 measured centres have no finished calculation.", "known_error": "In tests in HSE06 on a few centres, the largest coupling of the atom with the most spin changed by up to 7% in a cell twice as large (5 centres, in SiC, AlN, Si₃N₄ and HfO₂), by up to 3% with a higher cutoff and finer grids (9 centres), and by under 1% when relaxed further (10). In the first two of those tests, weaker couplings changed by up to 11% and 6%. All of those were at the Γ point. For five more centres in smaller cells of InGaZnO₄, In₂O₃ and ZnO, three of them at a mean-value point, the higher cutoff and finer grids changed none by over 4%. In narrower gaps the spin reaches further, and the errors are larger: for Se⁺ in Si, in PBEsol, 512 sites on a mesh changed the nearest Si's coupling by about 20%, and a weaker one by over a factor of two. Each PAW file was tested on a few small radicals or free ions, against all-electron X2C in PySCF in the same functional, with the coupling's operator by our own code. Each isotope below has VASP's error in a for the worst test with s-like spin, and for the worst with pure p or d spin, whose a comes from polarisation alone, where there was such a test. Those errors are percentages of the all-electron HSE06 value, and a positive one lies on the side away from zero. With p or d spin, much of r²SCAN's and PBEsol's difference from HSE06 in a is this error in the core's treatment, so b and the atoms' spins compare the functionals more fairly. The field gradients weren't tested in that way. Quadrupole couplings of B, Zn, Ga, Ge and In may be somewhat off. Searching 47 defects again, with three times the random moves, found a state that was over 0.1 eV lower at 5 of their 154 stable charges (3%), all in oxides.", "definitions": "Couplings are for H = S·A·I, with the state's whole spin S, and include the sign of the isotope's magnetic moment. The isotropic part a is the contact term. The axial part b is half of the dipolar principal value of largest size, so an axial tensor has a + 2b along its axis and a − b across it. At g = 2, 28.0 MHz splits a line by 1 mT. Vzz is the electric field gradient's principal value of largest size, and η is |Vxx − Vyy|/|Vzz|. In the methods other than HSE06, b and Vzz are from the principal values whose axes lie nearest to HSE06's. An atom's spin is the net spin, in electrons, of all the space that is nearer to it than to any other atom, so a vacancy's is shared among its neighbours. The parts by angular momentum are those within its PAW sphere, which misses much of a diffuse orbital and can take in some of a neighbour's. Places are in Å from the defect's middle. They and the axes are in the Cartesian frame of the primitive cell below. A small v is a vacancy.", "notes": ["Spin lies in the d shell of Mn. Except in high-spin d⁵ and octahedral d³, the missing orbital term can change its couplings by up to a factor of three, or even their sign.", "The quadrupole coupling of Al may be somewhat too small, through its PAW file."], "structure_in_HSE06": {"in_words": "One Mn lies on a 6-fold site of Al, with 6 O at 1.87 to 1.92 Å.", "atoms_as_element_x_y_z_spin": ["Mn 0.00 0.00 0.00 2.94", "O -0.90 -1.37 0.89 0.02", "O 1.64 -0.10 0.89 0.02", "O -0.74 1.47 0.89 0.02", "O 0.74 -1.25 -1.26 -0.01", "O 0.71 1.27 -1.26 -0.01", "O -1.45 -0.01 -1.26 -0.01"]}, "spin_on_all_atoms_by_element": {"HSE06": {"Al": 0.03, "Mn": 2.94, "O": 0.03}, "DD-PBE0": {"Al": 0.03, "Mn": 2.99, "O": -0.02}, "r²SCAN": {"Al": 0.03, "Mn": 2.82, "O": 0.15}, "PBEsol": {"Al": 0.04, "Mn": 2.7, "O": 0.26}}, "isotopes": {"⁵⁵Mn": {"I": "5/2", "γ/2π_MHz/T": 10.529, "Q_barn": 0.33, "natural_abundance_percent": 100.0, "tests_on_radicals": {"with pure d spin": {"all_electron_a_in_HSE06_MHz": -291, "VASP's_error_percent": {"HSE06": -9, "r²SCAN": 13, "PBEsol": 0}}}}, "¹⁷O": {"I": "5/2", "γ/2π_MHz/T": -5.774, "Q_barn": -0.0256, "natural_abundance_percent": 0.038, "tests_on_radicals": {"with s-like spin": {"all_electron_a_in_HSE06_MHz": -275, "VASP's_error_percent": {"HSE06": 3, "r²SCAN": 15, "PBEsol": 6}}, "with pure p spin": {"all_electron_a_in_HSE06_MHz": -58.8, "VASP's_error_percent": {"HSE06": 5, "r²SCAN": 69, "PBEsol": 19}}, "VASP's_error_in_b_in_HSE06_percent": 2}}, "²⁷Al": {"I": "5/2", "γ/2π_MHz/T": 11.103, "Q_barn": 0.1466, "natural_abundance_percent": 100.0, "tests_on_radicals": {"with s-like spin": {"all_electron_a_in_HSE06_MHz": 640, "VASP's_error_percent": {"HSE06": -1, "r²SCAN": -5, "PBEsol": 0}}, "with pure p spin": {"all_electron_a_in_HSE06_MHz": -118, "VASP's_error_percent": {"HSE06": 4, "r²SCAN": 11, "PBEsol": -4}}, "VASP's_error_in_b_in_HSE06_percent": 0}}}, "about_the_shells": "No symmetry was imposed on the runs. The approximate point group has those of the crystal's operations that keep the nearby atoms within 0.07 Å (0.2 Å in a flexible network, if its bonds match), and the main spins and their couplings within 15%, in HSE06 or on a mesh if one was run. Spins and tensors are averaged over it, since the supercell and its k-point often have less symmetry than the defect. Where they split like nuclei by more than that, the group found is too low. A shell is the nuclei of one element that lie about as far from the defect's middle and whose principal values match within about 5% of the largest, by symmetry or by chance. Its values are their mean, and its place, neighbours and axis are those of one of them. Only the defect's own atoms, those with the most spin and the most strongly coupled are given, and none that lies nearly as close to the defect's image in the next cell. The values are for one frozen structure, whose spin can be gathered on fewer atoms than ESR finds. A real centre that hops or tunnels between like distortions shows their average, and one on another of the host's sites may differ.", "approximate_point_group": "C3", "shells": [{"nucleus": "⁵⁵Mn", "count": 1, "role": "the defect's own and the one with the most spin in HSE06", "place_Å": "0.00 0.00 0.00", "neighbours": "6 O at 1.87 to 1.92 Å", "spin_on_each_atom": {"HSE06": 2.945, "DD-PBE0": 2.994, "r²SCAN": 2.819, "PBEsol": 2.699}, "spin_in_its_sphere_in_HSE06": {"s": 0.016, "p": 0.033, "d": 2.907}, "isotropic_a_MHz": {"HSE06": -122, "DD-PBE0": -125, "r²SCAN": -106, "PBEsol": -117}, "core's_part_of_a_in_HSE06_MHz": -252, "axial_b_MHz": {"HSE06": 1.1, "DD-PBE0": 1.19, "r²SCAN": 0.76, "PBEsol": 0.75}, "principal_values_in_HSE06_MHz": [-123, -123, -120], "axis_of_b_in_HSE06": "0.00 0.00 1.00", "quadrupole_coupling_eQVzz/h_MHz": {"HSE06": 2.03, "DD-PBE0": 2.09, "r²SCAN": 2.42, "PBEsol": 1.61}, "η_in_HSE06": 0.0}, {"nucleus": "¹⁷O", "count": 3, "place_Å": "-0.74 1.47 0.89", "from_the_nearest_atom_with_the_most_spin_Å": 1.87, "neighbours": "1 Mn at 1.87 Å and 3 Al at 1.88 to 2.02 Å", "spin_on_each_atom": {"HSE06": 0.022, "DD-PBE0": 0.013, "r²SCAN": 0.044, "PBEsol": 0.063}, "spin_in_its_sphere_in_HSE06": {"p": 0.006}, "isotropic_a_MHz": {"HSE06": 0.12, "DD-PBE0": 0.36, "r²SCAN": -2.2, "PBEsol": 0.06}, "core's_part_of_a_in_HSE06_MHz": 0.55, "axial_b_MHz": {"HSE06": 3.7, "DD-PBE0": 3.81, "r²SCAN": 3.25, "PBEsol": 3.39}, "principal_values_in_HSE06_MHz": [7.52, -4.85, -2.32], "axis_of_b_in_HSE06": "-0.38 0.90 0.22", "quadrupole_coupling_eQVzz/h_MHz": {"HSE06": -4.11, "DD-PBE0": -4.2, "r²SCAN": -3.84, "PBEsol": -3.5}, "η_in_HSE06": 0.71}, {"nucleus": "²⁷Al", "count": 3, "place_Å": "2.42 -1.39 -0.41", "from_the_nearest_atom_with_the_most_spin_Å": 2.82, "neighbours": "6 O at 1.84 to 1.99 Å", "spin_on_each_atom": {"HSE06": 0.002, "DD-PBE0": 0.002, "r²SCAN": 0.003, "PBEsol": 0.004}, "spin_in_its_sphere_in_HSE06": {"s": 0.001, "p": 0.001}, "isotropic_a_MHz": {"HSE06": 4.33, "DD-PBE0": 4.14, "r²SCAN": 4.51, "PBEsol": 5.43}, "axial_b_MHz": {"HSE06": 1.05, "DD-PBE0": 1.05, "r²SCAN": 1.03, "PBEsol": 1.06}, "principal_values_in_HSE06_MHz": [6.42, 3.29, 3.27], "axis_of_b_in_HSE06": "0.85 -0.50 -0.15", "quadrupole_coupling_eQVzz/h_MHz": {"HSE06": -2.08, "DD-PBE0": -2.11, "r²SCAN": -1.97, "PBEsol": -1.96}, "η_in_HSE06": 0.8}, {"nucleus": "¹⁷O", "count": 3, "place_Å": "-1.45 -0.01 -1.26", "from_the_nearest_atom_with_the_most_spin_Å": 1.92, "neighbours": "3 Al at 1.88 to 2.02 Å and 1 Mn at 1.92 Å", "spin_on_each_atom": {"HSE06": -0.013, "DD-PBE0": -0.019, "r²SCAN": 0.001, "PBEsol": 0.011}, "spin_in_its_sphere_in_HSE06": {"s": -0.001, "p": -0.022}, "isotropic_a_MHz": {"HSE06": 0.29, "DD-PBE0": 0.61, "r²SCAN": -0.84, "PBEsol": -0.24}, "core's_part_of_a_in_HSE06_MHz": -1.1, "axial_b_MHz": {"HSE06": 2.67, "DD-PBE0": 2.82, "r²SCAN": 2.14, "PBEsol": 2.12}, "principal_values_in_HSE06_MHz": [5.64, -3.33, -1.44], "axis_of_b_in_HSE06": "0.57 0.20 0.80", "quadrupole_coupling_eQVzz/h_MHz": {"HSE06": -3.44, "DD-PBE0": -3.49, "r²SCAN": -3.28, "PBEsol": -3.11}, "η_in_HSE06": 0.92}, {"nucleus": "²⁷Al", "count": 1, "place_Å": "0.00 0.00 -2.66", "from_the_nearest_atom_with_the_most_spin_Å": 2.66, "neighbours": "6 O at 1.83 to 2.02 Å", "spin_on_each_atom": {"HSE06": 0.002, "DD-PBE0": 0.002, "r²SCAN": 0.002, "PBEsol": 0.004}, "spin_in_its_sphere_in_HSE06": {"s": 0.001, "p": 0.001}, "isotropic_a_MHz": {"HSE06": 1.92, "DD-PBE0": 1.81, "r²SCAN": 2.07, "PBEsol": 2.71}, "axial_b_MHz": {"HSE06": 1.07, "DD-PBE0": 1.08, "r²SCAN": 1.04, "PBEsol": 1.04}, "principal_values_in_HSE06_MHz": [4.07, 0.85, 0.85], "axis_of_b_in_HSE06": "0.00 0.00 1.00", "quadrupole_coupling_eQVzz/h_MHz": {"HSE06": 4.67, "DD-PBE0": 4.71, "r²SCAN": 4.47, "PBEsol": 4.52}, "η_in_HSE06": 0.0}, {"nucleus": "²⁷Al", "count": 3, "place_Å": "-2.40 1.37 1.76", "from_the_nearest_atom_with_the_most_spin_Å": 3.28, "neighbours": "6 O at 1.85 to 1.96 Å", "spin_on_each_atom": {"HSE06": 0.003, "DD-PBE0": 0.002, "r²SCAN": 0.003, "PBEsol": 0.004}, "spin_in_its_sphere_in_HSE06": {"s": 0.001, "p": 0.001, "d": 0.001}, "isotropic_a_MHz": {"HSE06": 2.11, "DD-PBE0": 2.03, "r²SCAN": 2.25, "PBEsol": 2.61}, "axial_b_MHz": {"HSE06": 0.71, "DD-PBE0": 0.71, "r²SCAN": 0.73, "PBEsol": 0.76}, "principal_values_in_HSE06_MHz": [3.54, 1.43, 1.36], "axis_of_b_in_HSE06": "0.77 -0.33 -0.54", "quadrupole_coupling_eQVzz/h_MHz": {"HSE06": -1.82, "DD-PBE0": -1.84, "r²SCAN": -1.73, "PBEsol": -1.71}, "η_in_HSE06": 0.98}, {"nucleus": "²⁷Al", "count": 3, "place_Å": "0.01 2.76 2.25", "from_the_nearest_atom_with_the_most_spin_Å": 3.57, "neighbours": "6 O at 1.84 to 2.02 Å", "spin_on_each_atom": {"HSE06": 0.002, "DD-PBE0": 0.002, "r²SCAN": 0.003, "PBEsol": 0.003}, "spin_in_its_sphere_in_HSE06": {"s": 0.001, "p": 0.001}, "isotropic_a_MHz": {"HSE06": 1.53, "DD-PBE0": 1.45, "r²SCAN": 1.68, "PBEsol": 2.15}, "axial_b_MHz": {"HSE06": 0.56, "DD-PBE0": 0.54, "r²SCAN": 0.58, "PBEsol": 0.61}, "principal_values_in_HSE06_MHz": [2.64, 1.0, 0.95], "axis_of_b_in_HSE06": "0.08 0.77 0.63", "quadrupole_coupling_eQVzz/h_MHz": {"HSE06": 3.18, "DD-PBE0": 3.22, "r²SCAN": 3.01, "PBEsol": 3.0}, "η_in_HSE06": 0.17}, {"nucleus": "²⁷Al", "count": 3, "place_Å": "-2.39 1.40 -2.12", "from_the_nearest_atom_with_the_most_spin_Å": 3.49, "neighbours": "6 O at 1.85 to 1.97 Å", "spin_on_each_atom": {"HSE06": 0.001, "DD-PBE0": 0.001, "r²SCAN": 0.001, "PBEsol": 0.002}, "isotropic_a_MHz": {"HSE06": 0.95, "DD-PBE0": 0.92, "r²SCAN": 1.03, "PBEsol": 1.15}, "axial_b_MHz": {"HSE06": 0.52, "DD-PBE0": 0.51, "r²SCAN": 0.53, "PBEsol": 0.54}, "principal_values_in_HSE06_MHz": [1.99, 0.45, 0.42], "axis_of_b_in_HSE06": "0.67 -0.41 0.63", "quadrupole_coupling_eQVzz/h_MHz": {"HSE06": 2.38, "DD-PBE0": 2.42, "r²SCAN": 2.24, "PBEsol": 2.2}, "η_in_HSE06": 0.92}], "agreement_between_methods": {"about": "Each is against HSE06. The overlap is 1 − Σ|s − s′|/Σ(|s| + |s′|) over all atoms, and is 1 where their spins are the same. The counts and the mean are over the shells above that have a principal value of 5 MHz or more in HSE06, and the mean is of the changes' sizes, in the principal value whose axis lies nearest to that of HSE06's largest.", "DD-PBE0": {"overlap_of_the_atoms'_spins": 0.98, "shells_with_the_same_sign_of_a": "4 of 4", "same_strongest_shell": true, "mean_change_in_the_largest_principal_value_percent": 6}, "r²SCAN": {"overlap_of_the_atoms'_spins": 0.96, "shells_with_the_same_sign_of_a": "2 of 4", "same_strongest_shell": true, "mean_change_in_the_largest_principal_value_percent": 24}, "PBEsol": {"overlap_of_the_atoms'_spins": 0.92, "shells_with_the_same_sign_of_a": "3 of 4", "same_strongest_shell": true, "mean_change_in_the_largest_principal_value_percent": 15}}, "host_crystal": {"space_group": "R-3c", "primitive_cell_Å": ["-4.7596 0.0000 0.0000", "2.3798 -4.1219 0.0000", "-2.3798 1.3740 4.3321"], "supercell_matrix": [[-2, -3, -1], [0, 2, -1], [3, 0, -1]], "nearest_image_Å": 12.7}, "run_times": ["a rough start in PBEsol or PBEsol+U, an HSE06 relaxation, and the couplings in HSE06 and then in the three other methods, in VASP (190 atoms): 6,640 s on 16 vCPUs (AMD EPYC)."]}